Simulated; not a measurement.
{"formula": "Ca3Pd4Sn4", "space_group": "Immm", "property": "electric field gradients and quadrupole couplings", "method": {"name": "r²SCAN", "program": "dft", "known_error": "In our tests on 74 crystals, 83 quadrupole couplings of various elements lay typically 10% from the measured ones, and within 25% four times in five, though small ones can be far off."}, "notes": ["The gradients are for atoms at rest. Vzz is the tensor's principal value of largest size. A coupling is the size of eQVzz/h, for the isotope's tabulated quadrupole moment Q (Stone, IAEA, INDC(NDS)-0833, 2021). A site's number counts its element's sites in the structure's order.", "Spin–orbit coupling is left out, which can move the gradients at and beside Sn. In our tests it moved some heavy elements' by next to nothing, and Bi's in Bi₂Se₃ by over half."], "caution": "Some of these results are doubtful; see the notes after them.", "values": {"sites": {"Ca1": {"Vzz_1e21_V_per_m2": 0.68, "asymmetry": 0.68, "Vzz_axis": "along b", "isotope": "43Ca", "quadrupole_coupling_size_MHz": 0.67, "highest_NQR_line_MHz": 0.136}, "Ca2": {"Vzz_1e21_V_per_m2": -0.55, "asymmetry": 0.7, "Vzz_axis": "along a", "isotope": "43Ca", "quadrupole_coupling_size_MHz": 0.548, "highest_NQR_line_MHz": 0.111}, "Pd1": {"Vzz_1e21_V_per_m2": null}, "Pd2": {"Vzz_1e21_V_per_m2": null}, "Sn1": {"Vzz_1e21_V_per_m2": -17.8, "asymmetry": 0.79}, "Sn2": {"Vzz_1e21_V_per_m2": 9.88, "asymmetry": 0.2}}}, "structure": {"cell": {"a": 4.013, "b": 4.656, "c": 27.272}, "sites": [["Ca", "2a", 0, 0, 0], ["Ca", "4j", 0.5, 0, 0.3535], ["Pd", "4i", 0, 0, 0.2567], ["Pd", "4j", 0.5, 0, 0.0971], ["Sn", "4i", 0, 0, 0.4477], ["Sn", "4j", 0.5, 0, 0.1936]], "relaxed_in": "r²SCAN", "starting_structure": "a calculated one from the Alexandria database"}, "ground_state": {"method": "r²SCAN", "program": "dft", "energy_above_hull_meV_per_atom": 69, "magnetic_order": "none"}, "notes_on_the_results": {"notes": ["In 10²¹ V/m², Vzz comes out as −3.04 (asymmetry 0.25) at Pd1 and +8.93 (asymmetry 0.43) at Pd2. That isn't given as a value, since it's what is left of large parts that cancel, on which our codes have disagreed.", "At Ca2, a coarser mesh of k-points changes the gradient by 5%.", "At Sn1 and Sn2, a coarser mesh of k-points may change the gradient by up to a quarter, or by 0.04 × 10²¹ V/m² where it is small."]}, "run_times": {"this_property": ["r²SCAN single point with electric field gradients, 2 runs (11 atoms): 7 s (432 k-points) and 30 s (880 k-points) on 16 vCPUs."]}}